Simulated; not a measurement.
{"step": "Rh(acac)* → Rh* + acac*", "abbreviations": {"acac": "acetylacetonate, C5H7O2"}, "face": "Rh(211)", "about": "Part of a network of reactions for the thermal atomic layer deposition of Rh on itself. The slab was cut from the crystal at rev-vdW-DF2's lattice (a = 3.811 Å), and is 8.4 Å thick, with its lowest 50% of atoms held. It has (111) terraces three atoms wide, between (100) steps. In rev-vdW-DF2's tests of this slab with Cl, CO and an adatom, a finer k-mesh than the energies' moved an energy of adsorption by up to 0.02 eV (1.3%), a wider cell (where the site was the same) by 0.006 eV (0.4%), and more held layers by 0.03 eV (1.7%), where the percentages are of those energies' mean size. The clean slab has no moment in rev-vdW-DF2, but r²SCAN+rVV10 has a magnetic state that is 2 meV an atom lower, which isn't used.", "method": "Plane-wave PAW DFT in our DFT code. rev-vdW-DF2 made the structures and vibrations, from starts that learned potentials proposed, and r²SCAN+rVV10, optB88-vdW and RPBE are single points on those structures. optB88-vdW is close kin to rev-vdW-DF2, so their agreement shows little, and RPBE has no dispersion, so it binds large fragments too weakly. A star marks what is adsorbed. Each fragment is alone in its cell on a clean face, where a film that grows is crowded and rough. Energies are electronic, with no zero-point energy unless they say so. The slab is Rh72, with its lowest 36 atoms held, in a cell of 1.07 nm² by 25 Å, with a dipole correction. Its k-mesh is 2×2 shifted for structures and 3×3 for energies, which are extrapolated from a Gaussian smearing of 0.2 eV. Each energy had a search for lower electronic states. rev-vdW-DF2's also tested for a magnet, and the other methods have spin only where it found one. Wavenumbers are with the slab held still, so by the reduced mass the stretch of a bond to one of its atoms is too low, by up to about half where that atom is much the lighter. Reactants and products are each at their lowest found, and apart, from runs that aren't among those timed here. Atoms count as bonded within 1.22 times the sum of their covalent radii plus 0.1 Å, and hollows of different stacking aren't told apart.", "search": "The learned potential PET-MAD began 32 scans, and refined the lowest, which it also tried at 24 other places. Another learned potential climbed from 32 copies of the lowest tops. DFT tried 3 of the lowest paths, and a lower one may exist. Moves between sites and conformers are taken to be faster than the step. One calculator jumped between all these structures, which is the likely cause of any warning on its trajectory's energy.", "known_errors": ["Against 15 barriers of small molecules on Ru, Rh, Ir and NiAl, derived from measurements (three are those of functionals that match molecular beams, one of them RPBE), the mean absolute error was 0.41 eV (46% of the mean size) in rev-vdW-DF2, 0.50 (55%) in r²SCAN+rVV10, 0.35 (39%) in optB88-vdW and 0.16 (18%) in RPBE. On average rev-vdW-DF2 put the 7 from the gas 0.56 eV (77%) too low, the 5 splittings on the surface 0.29 eV (31%) too low and the 3 recombinations 0.28 eV (22%) too high. In rev-vdW-DF2, 29 differences between them of over 0.2 eV (0.87 on average) were 58% off, and 86% had the right sign. So rev-vdW-DF2 missed our pass mark (0.2 eV and 25%, with differences under 50% off and 85% right in sign). RPBE met it. Trends between faces are barely tested. No measured case had a halogen, a precursor or a large ligand, or was on Mo or a silicide.", "In all 26 whole reactions that were checked against tabulated enthalpies (of metal halides, carbonyls and RuO₄), all four methods put the way from the gaseous precursor to the film too far uphill, by a mean 1.6 to 1.9 eV a molecule (47% to 57% of the mean size). Their spread doesn't show this error, and how it's shared among the steps is unknown.", "A random 162 steps were searched again on PET-MAD alone, about three times as hard and from another seed. In rev-vdW-DF2 its top was over 0.1 eV lower (about 14% of a typical barrier) in 24, and that much higher in 11. Only 10 of the lower ones were converged saddles that lead to the products, and those were at most 0.5 eV lower.", "As a test of the program alone, VASP made r²SCAN+rVV10 single points on the same structures for 1099 steps of smaller fragments without spin. Its barriers differed from our DFT code's by a mean 0.004 eV (0.6% of their mean size), and by at most 0.03."], "outcome": "The top is a saddle that was converged on DFT's forces, with a negative curvature along its mode. DFT relaxations from its two sides gave the structures before and after it. Those could stop at 0.05 eV/Å, so either may be a shelf and no true minimum.", "top_above_the_reactants_eV": {"rev-vdW-DF2": 0.54, "r²SCAN+rVV10": 0.55, "optB88-vdW": 0.52, "RPBE": 0.63, "range": "0.11 eV, 20% of their mean size (0.03 eV without RPBE)"}, "reaction_energy_eV": {"rev-vdW-DF2": 0.02, "r²SCAN+rVV10": 0.03, "optB88-vdW": 0.01, "RPBE": -0.06, "range": "0.09 eV, of values near zero (0.02 eV without RPBE)", "signs": "too near zero to tell"}, "rates": {"about": "By transition-state theory, at kT/h over the highest in free energy of the top and the two sides, with no tunnelling, diffusion or count of equivalent paths. Where two fragments meet, a constant is per site, and is to be multiplied by both coverages. The adsorbate's atoms vibrate harmonically on a rigid slab, with imaginary modes and those under 50 cm⁻¹ raised to that, which understates the entropy of what is loosely bound.", "°C": [200, 300, 400], "forward": {"rev-vdW-DF2_zero_point_change_to_the_top_eV": -0.06, "rev-vdW-DF2_prefactor_over_the_top_at_300_°C_per_s": "6.7e+12", "log10_rate_constant_per_s": {"rev-vdW-DF2": [7.6, 8.5, 9.2], "r²SCAN+rVV10": [7.5, 8.5, 9.1], "optB88-vdW": [7.9, 8.8, 9.4], "RPBE": [6.6, 7.7, 8.5], "range": [1.3, 1.1, 0.9], "range_without_RPBE": [0.4, 0.3, 0.3]}}, "backward": {"rev-vdW-DF2_zero_point_change_to_the_top_eV": -0.04, "rev-vdW-DF2_prefactor_over_the_top_at_300_°C_per_s": "4.2e+12", "log10_rate_constant_per_s": {"rev-vdW-DF2": [7.4, 8.3, 9.0], "r²SCAN+rVV10": [7.4, 8.3, 9.0], "optB88-vdW": [7.6, 8.5, 9.1], "RPBE": [5.6, 6.8, 7.7], "range": [2.0, 1.7, 1.4], "range_without_RPBE": [0.2, 0.2, 0.1]}}}, "in_rev-vdW-DF2": {"apart": {"Rh(acac)*": "Rh to 5 Rh; C to 1 Rh (×2); O to 1 Rh", "Rh*": "Rh to 5 Rh", "acac*": "O to 1 Rh (×2); C to 1 Rh (×2)"}, "along_the_path": {"before": {"eV_against_the_top_on_the_structures_mesh": -0.07, "parting_Rh1–O15_Å": 2.08, "bonded": "Rh to 5 Rh; C to 1 Rh (×3); O to 1 Rh"}, "top": {"eV_against_the_top_on_the_structures_mesh": 0.0, "parting_Rh1–O15_Å": 2.38, "bonded": "Rh to 5 Rh; C to 1 Rh (×3); O to 1 Rh"}, "after": {"eV_against_the_top_on_the_structures_mesh": -0.29, "parting_Rh1–O15_Å": 3.46, "bonded": "Rh to 5 Rh; C to 1 Rh (×2); O to 1 Rh (×2)"}}, "at_the_top": {"bonds_to_the_slab_Å": {"Rh1–Rh(s)": [2.52, 2.62, 2.62, 2.69, 2.7], "C6–Rh(s)": [2.31], "O7–Rh(s)": [2.01], "C8–Rh(s)": [2.21], "C10–Rh(s)": [2.4]}, "own_bonds_Å": {"C2–C6": 1.51, "C6–O7": 1.31, "C6–C8": 1.45, "C8–C10": 1.48, "C10–C11": 1.51, "Rh1–O15": 2.38, "C10–O15": 1.29}, "bader_charge_e": -0.5, "bader_charges_e": {"Rh1": 0.12, "C2": 0.02, "C6": 0.64, "O7": -1.02, "C8": -0.11, "C10": 0.71, "C11": -0.0, "O15": -1.06}, "work_function_eV": {"clean": 5.15, "with_it": 4.56}, "d_band_centre_of_the_bonded_atoms_when_clean_eV": -1.73, "largest_move_of_a_slab_atom_Å": 0.13, "wavenumbers_cm-1": "75i 69 77 90 106 115 119 125 171 177 197 204 274 284 354 384 445 491 568 608 788 857 866 949 975 985 994 1134 1170 1286 1324 1327 1345 1392 1394 1405 1412 1429 2874 2927 2943 2995 3007 3030 3039", "structure_Å": "Rh1 0.00 0.00 0.77; C2 6.18 1.95 2.99; H3 6.68 2.83 2.56; H4 5.86 2.22 4.01; H5 6.90 1.12 3.05; C6 4.96 1.60 2.18; O7 4.11 2.58 1.99; C8 4.63 0.22 1.92; H9 5.32 -0.51 2.35; C10 3.28 -0.35 1.71; C11 3.12 -1.80 2.12; H12 2.23 -2.23 1.61; H13 4.01 -2.40 1.89; H14 2.94 -1.82 3.21; O15 2.21 0.36 1.56; Rh(s) 0.95 -0.75 -1.44; Rh(s) -1.17 1.01 -1.35; Rh(s) 1.25 1.85 -0.72; Rh(s) -2.49 -0.75 0.05; Rh(s) -0.47 -2.46 0.02; Rh(s) 5.70 0.88 0.11; Rh(s) 3.68 2.72 0.03; Rh(s) 3.33 0.06 -0.65"}}, "run_times": ["a search for a fragment's poses with the learned potential PET-MAD (87 atoms): 941 s on 16 vCPUs (AMD EPYC).", "a search for a step's saddles with the learned potential PET-MAD (87 atoms): 1,183 s on 16 vCPUs (Intel Xeon).", "rev-vdW-DF2 search for a saddle and its ends in our DFT code, with the learned potential PET-MAD choosing the steps, 2 runs (87 atoms): 749 to 2,138 s each on 16 vCPUs (AMD EPYC, Intel Xeon).", "rev-vdW-DF2 relaxation of a slab in our DFT code (72 atoms): 34 s on 16 vCPUs (AMD EPYC).", "rev-vdW-DF2 single point on a slab in our DFT code, with a search for lower electronic states, 3 runs (72 to 87 atoms): 25 to 1,353 s each on 16 vCPUs (AMD EPYC, Intel Xeon).", "r²SCAN+rVV10 single point on a slab in our DFT code, with a search for lower electronic states, 2 runs (72 to 87 atoms): 122 to 271 s each on 16 vCPUs (AMD EPYC).", "optB88-vdW single point on a slab in our DFT code, with a search for lower electronic states, 2 runs (72 to 87 atoms): 38 to 49 s each on 16 vCPUs (AMD EPYC).", "RPBE single point on a slab in our DFT code, with a search for lower electronic states, 2 runs (72 to 87 atoms): 29 to 46 s each on 16 vCPUs (AMD EPYC).", "searches for saddles and their ends with a learned potential, and not DFT (87 atoms): 52 s on one shared H100.", "rev-vdW-DF2 force constants of an adsorbate by finite differences in our DFT code, 3 runs (87 atoms): 663 to 1,626 s each on 16 vCPUs (AMD EPYC, Intel Xeon)."]}